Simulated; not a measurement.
{"formula": "Fe2Co2NiIrAl2", "space_group": "P-4m2", "property": "plasma frequency and Fermi velocity", "method": {"name": "r²SCAN", "program": "The DFT code and BoltzTraP2 26.3.1", "known_error": "In our tests on 28 metals, its plasma frequencies missed the measured ones by 13% in the median and were mostly too high, most of all in the magnets Fe and FeSn, at 1.7 and 2.6 times the measured."}, "notes": ["BoltzTraP2 interpolated the bands from 468 irreducible k-points. The sums over the Fermi surface are at 300 K, without spin–orbit coupling. The plasma frequency is Drude's, unscreened. All electrons are taken to have one mean free path λ, which isn't calculated. Correlations that make electrons heavier are left out.", "These are the figures of the magnetic order that is given, and can change much with that order.", "The remaining notes are on the crystal's structure and ground state.", "r²SCAN puts the magnetic metals Cr, Fe and Co too low in energy beside many of their compounds, so one that has been made can seem unstable, most of all where that element is among its competing phases.", "r²SCAN can give a metal moments that are too large, or that the real one lacks, and can choose the wrong order."], "values": {"plasma_frequency_eV": 5.08, "rms_fermi_velocity_1e5_m_per_s": 5.6, "resistivity_times_mean_free_path_1e-16_ohm_m2": 14.3, "lowest_plasma_frequency_eV": 4.64, "highest_plasma_frequency_eV": 5.28, "resistivity_times_mean_free_path_along_best_axis_1e-16_ohm_m2": 13.6, "resistivity_times_mean_free_path_along_worst_axis_1e-16_ohm_m2": 15.9, "spin_polarisation_of_current_percent": 91}, "structure": {"cell": {"a": 4.105, "c": 5.802}, "sites": [["Fe", "2g", 0, 0.5, 0.2416], ["Co", "1a", 0, 0, 0], ["Co", "1c", 0.5, 0.5, 0.5], ["Ni", "1b", 0.5, 0.5, 0], ["Ir", "1d", 0, 0, 0.5], ["Al", "2g", 0, 0.5, 0.7557]], "relaxed_in": "r²SCAN", "starting_structure": "a calculated one from the Open Quantum Materials Database"}, "ground_state": {"method": "r²SCAN", "program": "dft", "energy_above_hull_meV_per_atom": 79, "magnetic_order": "ferromagnetic"}, "notes_on_the_results": {"notes": ["The plasma frequency is 5.28 eV in the ab plane and 4.64 along c, with a root mean square of 5.08.", "The resistivity times λ is 13.6 × 10⁻¹⁶ Ω m² in the ab plane and 15.9 along c, with a harmonic mean of 14.3.", "The mean plasma frequency is 4.97 eV for the majority spin and 1.06 eV for the minority spin, which add in squares. In these sums the two spins have 0.15 and 0.23 states per eV and atom, with root-mean-square velocities of 8.66 and 1.51 × 10⁵ m/s. With one relaxation time, the current's spin polarisation is 91%, in favour of the majority spin."]}, "run_times": {"this_property": ["r²SCAN single point with band energies, 5 runs (8 atoms, 864 k-points, spin-polarised): from 14 s (bands at 205 k-points) to 37 s (bands at 320 k-points) on 16 vCPUs, summing to 1.9 min.", "BoltzTraP2, band interpolation and Boltzmann transport, 3 runs (8 atoms, 11 bands): from 23 s (205 irreducible k-points) to 25 s (84 irreducible k-points) on 4 vCPUs (AMD EPYC), summing to 72 s.", "Together these used 35 vCPU-minutes."]}}